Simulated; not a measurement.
{"material": "amorphous Si₅₈H₁₇N₁₅O₁₀ at 2.235 g/cm³", "nominal_atomic_percent": {"H": 17.0, "N": 15.0, "O": 10.0, "Si": 58.0}, "how_its_cells_were_made": "Learned potentials (NEPs) cooled 6 melts of about 113 atoms (starting temperature 3000 to 3400 K) at 6.6 to 7.5 K/ps, at the stated density. Of several coolings of each, the amorphous one of lowest energy was annealed by the learned potential PET-MAD. The amorphous ones were 6 from NEP89. VASP, in r²SCAN+rVV10 without spin, then relaxed each glass's atoms at 0 K. Springs hindered gas molecules from forming while it was hot, and O from bonding to C or H. The density is an input. So fast a quench leaves far more dangling bonds than a real film has, and the composition may really crystallise or unmix.", "cell": "Number 2 of 6. One cell's values scatter about the glass's.", "atoms_in_the_cell": {"H": 19, "N": 17, "O": 11, "Si": 65}, "structure": {"method": "A learned potential's quench, last relaxed in r²SCAN+rVV10 by our DFT code.", "cubic_cell_side_angstrom": 11.884, "positions_angstrom": {"H": [[9.19, 10.07, 5.43], [0.8, 10.49, 1.79], [2.37, 4.79, 3.21], [4.57, 5.05, 3.36], [2.59, 0.1, 3.81], [0.4, 1.22, 10.78], [2.6, 1.66, 1.95], [6.54, 1.37, 3.79], [5.15, 6.32, 5.43], [4.7, 2.7, 3.0], [3.54, 10.69, 5.16], [10.54, 7.69, 1.07], [0.54, 1.75, 2.56], [4.52, 7.1, 11.36], [11.31, 5.39, 1.94], [3.54, 6.26, 1.52], [2.33, 8.3, 2.34], [1.34, 6.58, 1.28], [3.73, 7.25, 4.18]], "N": [[10.58, 11.18, 7.28], [10.8, 1.74, 5.82], [1.12, 0.98, 7.37], [0.06, 7.55, 3.39], [11.37, 8.75, 6.01], [1.92, 8.81, 4.9], [2.44, 5.99, 6.14], [0.52, 11.24, 5.32], [1.98, 10.14, 7.39], [11.59, 5.87, 5.63], [2.33, 11.75, 9.73], [0.38, 1.36, 3.48], [0.81, 10.36, 2.8], [1.11, 3.38, 5.58], [1.56, 5.28, 3.56], [3.86, 0.36, 7.36], [3.84, 8.13, 6.74]], "O": [[8.66, 1.28, 11.7], [8.4, 3.1, 4.0], [7.39, 7.23, 2.88], [9.63, 2.83, 1.7], [10.95, 3.65, 3.81], [9.52, 7.29, 4.52], [7.65, 5.49, 4.87], [9.14, 5.27, 2.74], [0.87, 10.87, 11.81], [10.93, 0.64, 0.93], [8.61, 0.42, 2.28]], "Si": [[10.02, 9.67, 6.61], [6.15, 10.35, 7.18], [9.46, 1.3, 1.22], [5.47, 6.13, 8.49], [3.09, 5.6, 7.75], [5.52, 3.94, 3.02], [5.83, 11.14, 10.87], [2.11, 1.38, 10.62], [2.94, 7.51, 5.4], [7.26, 0.63, 7.09], [8.44, 6.36, 3.74], [3.34, 1.2, 0.75], [10.75, 5.04, 6.94], [0.18, 4.4, 10.88], [9.88, 10.61, 10.25], [6.69, 7.95, 9.45], [6.44, 0.35, 4.88], [7.43, 3.02, 6.91], [1.24, 5.08, 5.24], [6.94, 10.07, 4.1], [7.15, 3.91, 4.72], [3.1, 8.95, 8.09], [3.61, 3.34, 7.82], [9.45, 0.08, 8.37], [9.54, 3.72, 3.04], [11.64, 0.37, 6.47], [6.47, 7.84, 1.64], [7.82, 4.41, 10.99], [7.24, 4.65, 8.64], [3.0, 3.53, 10.07], [11.88, 3.82, 8.63], [1.48, 2.69, 7.19], [9.22, 6.06, 8.36], [7.75, 8.04, 11.56], [11.0, 8.57, 9.71], [7.97, 10.33, 11.62], [0.56, 6.16, 2.47], [1.29, 8.78, 3.27], [1.13, 11.73, 3.8], [9.91, 5.47, 10.59], [10.04, 2.23, 8.96], [4.82, 6.45, 0.78], [7.17, 8.66, 6.01], [5.4, 7.3, 6.52], [1.85, 5.76, 9.86], [5.08, 1.5, 7.93], [11.12, 7.38, 4.91], [2.31, 11.75, 7.97], [1.61, 8.25, 9.83], [5.96, 1.44, 10.11], [9.79, 2.89, 6.73], [11.48, 11.83, 11.44], [7.84, 10.84, 2.03], [5.61, 9.99, 2.19], [0.98, 9.72, 5.99], [11.79, 2.53, 4.63], [2.22, 10.38, 10.91], [5.17, 9.71, 9.16], [8.17, 2.24, 10.44], [4.68, 2.8, 11.54], [4.55, 11.43, 5.94], [5.99, 4.44, 0.69], [8.6, 8.27, 7.91], [4.09, 10.87, 0.56], [10.02, 7.53, 11.56]]}}, "density": {"method": "It's an input.", "g_per_cm3": 2.23}, "pressure": {"method": "The static pressure at that density, in r²SCAN+rVV10 by our DFT code.", "known_error": "It was within 1.5 GPa of VASP's in 19 films. It depends on the quench, and isn't a prediction of a deposited film's stress.", "gpa": 0.0}, "thermal_conductivity": {"method": "Calculated by the harmonic theory of Allen and Feldman, in r²SCAN+rVV10 without spin, by our plane-wave PAW DFT code. That relaxed the cell's atoms again at its volume, to 0.003 eV/Å, and found its force constants by perturbation theory, at 500 eV and the k-point (¼, ¼, ¼). They were interpolated to 4×4×4 wavevectors. The long-ranged forces of the Born charges are left out in this cell, and the levels there are smeared by 0.05 eV. A mode's diffusivity sums its couplings to the others by the heat flux, and we gave that sum's delta function a Gaussian's standard deviation of 1.3 meV, which is four spacings of the lower half of the modes. The modes have Bose–Einstein statistics, and the structure is frozen at every temperature. Anharmonicity, the long free paths of sound waves, any electrons' heat and a film's interfaces are left out.", "known_error": "It failed its check, and can read far too low. For 17 films of silicon nitride, silicon and carbon at room temperature, it gave a median 0.7 of the measured value, and 0.4 to 1.0 for eight in ten. It told them apart no better than one constant does. Hydrogenated silicon came out at a third of the measured value, and a bulk diamond-like carbon at under a tenth. Three carbon films read 0.8 to 1.5 at room temperature, and 0.4 to 0.9 at 100 K.", "at_300_k_w_per_m_k": 0.584, "along_x_y_and_z_at_300_k_w_per_m_k": [0.567, 0.717, 0.469], "by_temperature_w_per_m_k": {"100 K": 0.333, "150 K": 0.444, "200 K": 0.512, "250 K": 0.556, "300 K": 0.584, "400 K": 0.618, "500 K": 0.636, "600 K": 0.647}, "notes_on_the_results": {"cautions": ["Its response to a field was very uneven, or off by over 10% by the program's estimate, so it was run again without the field."]}}, "run_times": ["r²SCAN+rVV10 relaxation, perturbation theory with a field and Allen–Feldman sums in our DFT code (112 atoms): 1,185 s on 16 vCPUs (AMD EPYC).", "r²SCAN+rVV10 relaxation, perturbation theory and Allen–Feldman sums in our DFT code (112 atoms): 845 s on 16 vCPUs (AMD EPYC)."]}